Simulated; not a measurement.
{"formula": "Sb(SeO3)F", "space_group": "P2_1/m", "property": "lattice thermal conductivity", "of": {"temperature_K": 300}, "method": {"name": "harmonic phonons by finite displacements in r²SCAN+rVV10", "program": "Our DFT code for the forces and phonopy 4.13 for the interpolation, with our own scripts for the force constants and sums", "known_error": "In our tests of r²SCAN, 11 of 136 crystals with a measured structure had an imaginary mode, and in 7 crystals whose lowest mode was at 20i to 73i cm⁻¹, VASP's lay within 9 cm⁻¹ of it."}, "notes": ["Wavevectors q are in the reciprocal axes of the conventional cell.", "The values leave out spin–orbit coupling.", "The remaining notes are on the crystal's structure and ground state.", "The gap in r²SCAN+rVV10 is typically 20 to 30% too narrow, by our tests."], "structure": {"cell": {"a": 4.439, "b": 6.844, "c": 6.535, "beta": 100.81}, "sites": [["Sb", "2e", 0.152, 0.25, 0.3465], ["Se", "2e", 0.8163, 0.25, 0.8412], ["O", "2e", 0.1451, 0.25, 0.0339], ["O", "4f", 0.0944, 0.5665, 0.3112], ["F", "2e", 0.7015, 0.25, 0.2707]], "relaxed_in": "r²SCAN+rVV10", "starting_structure": "a calculated one, made by putting other elements into a structure from the Materials Project or the Crystallography Open Database and relaxing it with the learned potential PET-OMat"}, "values": {"conductivity_W_per_m_K": null}, "ground_state": {"method": "r²SCAN+rVV10", "program": "our DFT code", "energy_above_hull_meV_per_atom": 45, "magnetic_order": "none"}, "notes_on_the_results": {"notes": ["No conductivity was calculated, since the Boltzmann equation needs every phonon to be real.", "There are imaginary modes at 6 of the 8 wavevectors that were calculated. The lowest calculated mode is 67i cm⁻¹ at q = (1/2, 0, 1/2). It has 62% of its kinetic energy on O and 24% on F. So the crystal would distort at 0 K, unless zero-point motion prevents it. Heat can make such a structure stable, which harmonic phonons can't show."]}, "run_times": {"this_property": ["Our DFT code, r²SCAN+rVV10 single point, 23 runs (12 atoms, 64 k-points): 10 to 17 s each on 4 vCPUs (AMD EPYC), summing to 5.0 min.", "Our DFT code, r²SCAN+rVV10 single point, 69 runs (24 atoms, 32 k-points): 8 to 16 s each on 16 vCPUs (AMD EPYC), summing to 12 min.", "Our DFT code, r²SCAN DFPT permittivity and Born charges with their ground state (12 atoms, 48 k-points, further k-points of its own for the field's response): 18 s on 16 vCPUs (AMD EPYC).", "phonopy, phonon spectrum and thermal properties from given force constants (12 atoms): 3 s on 4 vCPUs (AMD EPYC).", "phonopy, phonon density of states from given force constants (12 atoms): 2 s on 4 vCPUs (AMD EPYC).", "Together these used 3.7 vCPU-hours."]}}